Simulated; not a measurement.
{"material": "amorphous SiO₂/largely crystalline HfO₂ with an oxide layer of 50% Ce and 50% Y", "family": "dipole layers between amorphous silica and largely crystalline hafnia", "design": {"dopant": "Y", "codopant": "Ce", "share": 50}, "added_cations_1e14_per_cm2": {"Ce": 3.63, "Y": 3.63}, "method": "Learned potentials made this structure. NEP89 quenched the two films, and PET-MAD relaxed them, and then, with every mass set to 25 u, melted the middle of the stack at 5000 K, held it at 3200 K for 4.5 ps, cooled it to 1400 K in 9 ps and then to 100 K, and relaxed it. r²SCAN at 500 eV (PAW, Γ point, dipole correction) then relaxed it for up to 12 steps, towards 0.12 eV/Å. Atoms tagged 0 stayed where the potentials put them, and those tagged 2 moved as one body. The undoped stacks' and crystalline oxides' values were calculated beforehand in the DFT code, with the same PAW files. A threshold shift is the vacuum step of a blank, which is the same stack with a layer of HfO₂, less this stack's.", "check_against_measurements": "This method missed its check: for six elements, differences between mean shifts were 0.32 V off, where 0.25 was allowed and predicting no change gives 0.44. That supports a large change's direction, and not its size. The other quantities are unchecked. No measured shift was compared for Ce. Measured with Y alone, in other stacks: −0.14 V for 0.1 nm of its oxide, and −0.22 V for 0.7 nm (Zheng et al., IEEE Transactions on Electron Devices, 2022).", "limits": "There is no silicon channel, gate metal or fixed charge, and the layer was put at the interface by hand. The potentials have no explicit long-range electrostatics. PET-MAD's energies favour large dipoles more than r²SCAN's do, so it probably exaggerates differences between layers. The slab's free faces can set its gap. The melt's height is fixed by an assumed volume for each oxide, which the added thickness mostly repeats.", "note": "This is one small glass. Its step scatters from glass to glass by 0.6 to 1.2 V, depending on the layer, so only the mean of many is a prediction. A state's shares are as the DFT code divides it among the atoms, and another division would give other shares.", "zero_of_the_shifts": "The blank only adds HfO₂ to HfO₂, which should shift nothing, yet its vacuum step lies 0.26 ± 0.05 V from that of the stack with no layer, for an unknown cause. So the zero of these shifts is unsure by about that much, and those from the blank were mostly more negative than the measured ones.", "threshold_shift_of_all_cells_V": {"mean": -0.413, "standard_error": 0.062, "cells": 125, "mean_from_the_stack_with_no_layer": -0.145}, "r2SCAN": {"vacuum_step_hafnia_less_silica_eV": -2.499, "slab_gap_eV": 1.327, "highest_filled_state_shares": {"O": 0.94, "Si": 0.03, "Hf": 0.0, "Ce": 0.03, "Y": 0.0}, "lowest_empty_state_shares": {"O": 0.04, "Si": 0.0, "Hf": 0.0, "Ce": 0.96, "Y": 0.0}, "threshold_shift_V": 0.638, "largest_force_left_eV_per_angstrom": 0.483, "dopants": {"Ce": {"effective_coordination_number": 4.83, "oxygen_bond_angstrom": 2.23, "share_of_its_oxygens_on_Si": 0.6, "share_of_its_oxygens_on_Hf": 0.35}, "Y": {"effective_coordination_number": 5.9, "oxygen_bond_angstrom": 2.28, "share_of_its_oxygens_on_Si": 0.26, "share_of_its_oxygens_on_Hf": 0.68}}, "Si_O_Si_bridges": 40, "oxygens_on_one_Si": 16, "O_O_bonds": 0}, "structure_from_the_learned_potentials": {"cell_angstrom": [10.5, 10.5, 29.0], "elements": "O O O O Si O Si O O O O O Si O O Si Si Si O Si Si O O O Si O Si O O Si O O O Si O O O O O Si Si O O Si O O O O O Si Si O O O O O O Si Si O Si O O O Si Si O O Si O O Si O Hf Hf O O O O O O O O O O O O Hf O O Hf Hf O O O Hf Hf O O Hf O Hf Hf O Hf Hf Hf Hf O O Hf O Hf O O O O O O O O O O Hf O O O O Hf Hf Hf Hf O O O O Hf O Hf O O Hf O O Ce Y Ce Y Y O O O O O O Ce O O O O O O O Y Ce O", "tags": "0100111100100001010001101111000100100000111011001000101111110001101011012121122222111221122212221112111211211122221211112111212221121222222121111111111111111111111111", "positions_angstrom": [[7.958, 3.794, 7.471], [6.025, 8.555, 9.95], [5.118, 6.359, 5.171], [9.864, 5.05, 5.92], [2.943, 9.597, 9.41], [0.953, 2.848, 9.747], [2.446, 5.232, 12.508], [5.154, 1.117, 10.83], [9.252, 0.925, 7.623], [0.346, 1.408, 5.49], [2.479, 3.656, 12.201], [6.62, 9.999, 7.485], [1.799, 3.466, 8.434], [5.679, 4.941, 7.26], [5.818, 0.955, 5.312], [1.713, 7.625, 11.096], [1.825, 1.175, 6.167], [5.99, 8.72, 11.587], [1.164, 7.209, 6.378], [4.845, 2.131, 5.863], [5.746, 4.946, 5.627], [6.335, 3.623, 9.539], [7.357, 4.946, 11.55], [1.703, 10.051, 6.173], [0.091, 1.982, 10.875], [3.702, 8.176, 14.675], [7.982, 6.447, 11.637], [5.219, 3.678, 12.003], [5.318, 7.782, 7.501], [0.31, 5.913, 6.952], [3.46, 8.271, 5.826], [1.807, 6.018, 11.22], [8.858, 8.914, 8.652], [5.643, 9.071, 8.434], [7.492, 0.625, 16.187], [2.117, 8.838, 8.251], [7.311, 4.863, 5.162], [4.976, 3.59, 5.111], [1.847, 2.175, 7.455], [2.095, 8.552, 6.653], [9.568, 7.572, 9.253], [1.356, 5.371, 13.763], [7.434, 0.503, 9.571], [9.296, 1.217, 5.993], [1.891, 8.282, 12.601], [3.248, 3.614, 9.126], [4.357, 10.012, 8.752], [9.771, 6.56, 7.978], [8.443, 6.878, 10.174], [6.4, 3.652, 7.944], [5.002, 7.804, 5.901], [8.697, 2.614, 5.417], [0.346, 7.905, 10.226], [8.28, 0.032, 5.444], [9.876, 0.711, 10.112], [6.928, 10.018, 11.943], [3.782, 5.998, 13.01], [8.88, 0.089, 8.967], [6.732, 0.837, 10.988], [3.0, 8.291, 10.385], [6.719, 10.214, 5.848], [3.318, 1.574, 5.589], [5.481, 2.404, 7.373], [9.779, 3.209, 11.586], [8.658, 6.216, 16.473], [8.514, 4.124, 5.975], [2.407, 0.432, 10.088], [6.064, 8.851, 5.223], [6.575, 3.586, 11.135], [6.721, 7.369, 12.188], [1.253, 4.799, 7.685], [3.248, 8.932, 13.299], [6.272, 2.461, 22.065], [8.799, 9.693, 19.63], [7.737, 2.458, 23.458], [7.518, 9.353, 18.109], [4.789, 5.557, 18.063], [1.019, 5.961, 22.069], [1.019, 9.465, 22.065], [1.022, 2.464, 22.075], [8.995, 9.474, 21.868], [3.783, 7.715, 23.824], [9.302, 4.867, 15.869], [7.629, 2.583, 18.017], [10.123, 2.412, 14.555], [6.589, 4.206, 23.887], [3.746, 9.475, 21.869], [0.874, 0.827, 18.04], [6.27, 3.959, 16.343], [3.781, 4.213, 23.835], [5.159, 7.709, 22.359], [7.742, 5.958, 23.457], [7.548, 0.791, 19.773], [1.344, 7.714, 23.877], [8.997, 2.462, 21.876], [5.153, 0.711, 22.357], [6.385, 4.332, 18.349], [2.12, 9.843, 18.623], [4.524, 0.69, 20.219], [10.403, 0.714, 22.36], [10.099, 9.683, 17.958], [6.25, 0.632, 17.81], [3.805, 9.286, 19.678], [6.594, 7.709, 23.883], [3.841, 6.008, 19.726], [0.737, 0.781, 14.114], [7.742, 9.463, 23.454], [3.811, 2.607, 19.836], [10.18, 0.754, 20.081], [2.065, 7.842, 16.68], [2.491, 5.961, 23.454], [6.269, 9.46, 22.069], [2.49, 2.462, 23.463], [9.029, 4.213, 23.831], [4.155, 4.483, 14.923], [1.338, 0.711, 23.886], [9.889, 9.95, 14.582], [2.478, 7.497, 19.482], [4.821, 9.594, 18.018], [10.258, 4.1, 20.214], [9.028, 0.71, 23.832], [9.755, 7.795, 20.037], [2.556, 4.369, 19.772], [9.163, 5.778, 19.732], [6.586, 0.711, 23.883], [9.762, 7.409, 16.801], [3.78, 0.714, 23.831], [1.341, 4.215, 23.889], [10.406, 7.714, 22.355], [8.786, 2.466, 19.683], [0.877, 7.918, 18.185], [10.405, 4.21, 22.363], [8.004, 5.816, 17.982], [8.996, 5.964, 21.872], [9.034, 7.715, 23.825], [3.749, 5.959, 21.871], [2.49, 9.466, 23.453], [3.746, 2.466, 21.877], [5.154, 4.207, 22.362], [7.756, 4.27, 19.946], [6.27, 5.957, 22.072], [1.157, 4.068, 18.368], [4.971, 7.689, 20.26], [7.576, 3.884, 13.984], [5.796, 5.038, 13.834], [3.342, 9.8, 16.203], [3.378, 2.286, 10.836], [2.694, 6.174, 15.301], [4.066, 3.061, 16.479], [4.777, 1.008, 16.314], [10.228, 2.559, 18.056], [2.363, 2.185, 18.48], [5.16, 2.562, 18.379], [0.884, 1.308, 12.149], [0.338, 5.914, 18.541], [8.503, 9.174, 15.989], [9.148, 6.325, 12.721], [7.37, 2.221, 11.542], [7.601, 7.067, 15.576], [2.214, 4.47, 16.786], [4.575, 8.978, 12.336], [1.502, 0.739, 16.153], [5.06, 4.243, 20.277], [8.193, 2.833, 15.875], [9.783, 4.327, 13.37], [2.712, 10.37, 13.918]]}, "structure_after_r2SCAN": {"cell_angstrom": [10.5, 10.5, 29.0], "elements": "O O O O Si O Si O O O O O Si O O Si Si Si O Si Si O O O Si O Si O O Si O O O Si O O O O O Si Si O O Si O O O O O Si Si O O O O O O Si Si O Si O O O Si Si O O Si O O Si O Hf Hf O O O O O O O O O O O O Hf O O Hf Hf O O O Hf Hf O O Hf O Hf Hf O Hf Hf Hf Hf O O Hf O Hf O O O O O O O O O O Hf O O O O Hf Hf Hf Hf O O O O Hf O Hf O O Hf O O Ce Y Ce Y Y O O O O O O Ce O O O O O O O Y Ce O", "tags": "0100111100100001010001101111000100100000111011001000101111110001101011012121122222111221122212221112111211211122221211112111212221121222222121111111111111111111111111", "positions_angstrom": [[7.958, 3.794, 7.471], [6.012, 8.542, 9.941], [5.118, 6.359, 5.171], [9.864, 5.05, 5.92], [2.956, 9.556, 9.415], [0.999, 2.822, 9.73], [2.442, 5.109, 12.451], [5.175, 0.989, 10.911], [9.252, 0.925, 7.623], [0.346, 1.408, 5.49], [2.584, 3.543, 12.163], [6.62, 9.999, 7.485], [1.799, 3.466, 8.434], [5.679, 4.941, 7.26], [5.818, 0.955, 5.312], [1.736, 7.505, 11.018], [1.825, 1.175, 6.167], [5.962, 8.653, 11.567], [1.164, 7.209, 6.378], [4.845, 2.131, 5.863], [5.746, 4.946, 5.627], [6.321, 3.542, 9.544], [7.52, 4.863, 11.458], [1.703, 10.051, 6.173], [0.105, 1.949, 10.802], [3.637, 8.072, 14.628], [7.965, 6.417, 11.615], [5.292, 3.675, 11.996], [5.318, 7.782, 7.501], [0.31, 5.913, 6.952], [3.46, 8.271, 5.826], [1.865, 5.896, 11.132], [8.858, 8.914, 8.652], [5.643, 9.071, 8.434], [7.264, 0.562, 15.865], [2.117, 8.838, 8.251], [7.311, 4.863, 5.162], [4.976, 3.59, 5.111], [1.847, 2.175, 7.455], [2.095, 8.552, 6.653], [9.555, 7.564, 9.239], [1.303, 5.219, 13.654], [7.446, 0.454, 9.597], [9.296, 1.217, 5.993], [1.877, 8.124, 12.535], [3.266, 3.641, 9.076], [4.357, 10.012, 8.752], [9.771, 6.56, 7.978], [8.422, 6.913, 10.174], [6.4, 3.652, 7.944], [5.002, 7.804, 5.901], [8.697, 2.614, 5.417], [0.367, 7.817, 10.187], [8.28, 0.032, 5.444], [9.907, 0.666, 10.07], [6.952, 9.915, 11.967], [3.727, 5.894, 13.064], [8.88, 0.069, 8.947], [6.756, 0.751, 11.02], [3.026, 8.213, 10.345], [6.719, 10.214, 5.848], [3.318, 1.574, 5.589], [5.481, 2.404, 7.373], [9.764, 3.17, 11.469], [8.3, 6.108, 16.204], [8.514, 4.124, 5.975], [2.409, 0.372, 10.113], [6.064, 8.851, 5.223], [6.645, 3.539, 11.133], [6.641, 7.264, 12.129], [1.253, 4.799, 7.685], [3.195, 8.815, 13.24], [5.816, 2.443, 21.733], [8.403, 9.635, 19.307], [7.281, 2.441, 23.126], [7.151, 9.308, 17.736], [4.38, 5.682, 17.7], [0.563, 5.944, 21.736], [0.564, 9.448, 21.733], [0.566, 2.447, 21.743], [8.539, 9.457, 21.535], [3.327, 7.697, 23.492], [9.158, 4.792, 15.828], [7.002, 2.385, 17.763], [10.02, 2.316, 14.453], [6.134, 4.189, 23.555], [3.29, 9.458, 21.536], [0.424, 0.779, 17.723], [6.328, 4.134, 16.033], [3.326, 4.195, 23.502], [4.703, 7.692, 22.026], [7.286, 5.94, 23.124], [7.129, 0.676, 19.546], [0.889, 7.696, 23.545], [8.542, 2.444, 21.544], [4.697, 0.694, 22.025], [5.896, 4.341, 17.943], [1.744, 9.8, 18.225], [4.096, 0.722, 19.876], [9.948, 0.697, 22.028], [9.711, 9.63, 17.624], [5.94, 0.553, 17.462], [3.374, 9.282, 19.396], [6.139, 7.692, 23.551], [3.406, 6.009, 19.383], [0.585, 0.694, 13.961], [7.286, 9.445, 23.122], [3.346, 2.636, 19.485], [9.746, 0.713, 19.73], [1.685, 7.687, 16.401], [2.036, 5.944, 23.122], [5.813, 9.443, 21.736], [2.034, 2.445, 23.13], [8.573, 4.196, 23.499], [4.026, 4.219, 14.91], [0.882, 0.694, 23.554], [9.74, 9.871, 14.487], [2.038, 7.5, 19.202], [4.484, 9.506, 17.814], [9.774, 4.032, 19.866], [8.573, 0.693, 23.5], [9.333, 7.768, 19.736], [2.104, 4.41, 19.358], [8.712, 5.746, 19.412], [6.13, 0.694, 23.551], [9.327, 7.387, 16.47], [3.324, 0.697, 23.498], [0.885, 4.198, 23.557], [9.951, 7.697, 22.023], [8.278, 2.404, 19.374], [0.468, 7.861, 17.862], [9.95, 4.193, 22.031], [7.579, 5.879, 17.707], [8.54, 5.946, 21.539], [8.578, 7.698, 23.492], [3.293, 5.942, 21.539], [2.035, 9.448, 23.12], [3.291, 2.449, 21.544], [4.698, 4.19, 22.03], [7.286, 4.219, 19.541], [5.814, 5.94, 21.74], [0.641, 4.025, 18.025], [4.532, 7.676, 19.957], [7.582, 3.743, 13.833], [5.768, 4.926, 13.914], [3.041, 9.619, 16.08], [3.468, 2.242, 10.709], [2.656, 6.015, 15.214], [3.278, 2.624, 16.009], [4.518, 0.816, 16.024], [9.667, 2.468, 17.645], [1.701, 2.13, 18.46], [4.471, 2.734, 17.837], [0.862, 1.278, 12.087], [-0.087, 5.891, 18.264], [8.15, 9.107, 15.625], [9.116, 6.35, 12.719], [7.384, 2.144, 11.55], [7.236, 6.748, 15.171], [1.774, 4.264, 16.486], [4.555, 8.927, 12.333], [1.42, 0.894, 15.946], [4.599, 4.243, 19.939], [8.107, 2.74, 15.746], [9.685, 4.282, 13.255], [2.552, 10.224, 13.842]]}, "run_times": ["melt and quench of 2 cells with the learned potential PET-MAD, 64 runs (166 atoms): 2,122 to 6,489 s each on 4 vCPUs (AMD EPYC, Intel Xeon).", "r²SCAN relaxation, 128 runs (166 atoms): 437 to 18,633 s each on 16 vCPUs (AMD EPYC, Intel Xeon).", "HSE06 single point, 4 runs (166 atoms): 492 to 839 s each on 16 vCPUs (AMD EPYC)."]}